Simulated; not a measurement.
{"formula": "ScPdCuSn", "space_group": "F-43m", "property": "Mössbauer parameters", "of": {"nucleus": "119Sn"}, "method": {"name": "r²SCAN", "program": "dft", "known_error": "In our tests its isomer shifts missed 27 measured ones by 0.12 mm/s on average, and its splittings were typically a quarter off, and too large for tin(II)."}, "notes": ["The parameters are for atoms at rest. Velocities are for the γ ray of 23.87 keV.", "The isomer shift is against CaSnO₃ or SnO₂, from the density at the nucleus by a straight line that is fitted to the measured shifts of 27 sites. How well it ranks similar crystals hasn't been tested.", "The values leave out spin–orbit coupling."], "structure": {"cell": {"a": 6.465}, "sites": [["Sc", "4a", 0, 0, 0], ["Pd", "4c", 0.25, 0.25, 0.25], ["Cu", "4d", 0.75, 0.75, 0.75], ["Sn", "4b", 0.5, 0.5, 0.5]], "relaxed_in": "r²SCAN", "starting_structure": "a calculated one from the Open Quantum Materials Database"}, "values": {"sites": {"Sn": {"isomer_shift_mm_per_s": 1.39, "quadrupole_splitting_mm_per_s": 0}}}, "ground_state": {"method": "r²SCAN", "program": "dft", "energy_above_hull_meV_per_atom": 46, "magnetic_order": "none"}, "notes_on_the_results": {"notes": ["By Löwdin's projections, Sn's valence shell holds 1.38 s and 3.38 p electrons. These counts move charge from anions to cations, so they compare only between sites with like neighbours, and to about 0.03 electron. In a few test crystals an s electron was worth about +3.6 mm/s of shift, and a p electron −0.4."]}, "run_times": {"this_property": ["r²SCAN single point with electric field gradients, 2 runs (4 atoms): 22 s (18×18×18 k-mesh) and 33 s (25×25×25 k-mesh) on 4 vCPUs (AMD EPYC).", "r²SCAN single point (4 atoms, 15×15×15 k-mesh): 17 s on 4 vCPUs (AMD EPYC).", "Together these used 4.8 vCPU-minutes."]}}